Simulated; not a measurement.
{"formula": "K2CaThS4", "space_group": "P2/m", "property": "electric field gradients and quadrupole couplings", "method": {"name": "r²SCAN+rVV10", "program": "dft", "known_error": "In our tests on 74 crystals, 83 quadrupole couplings of various elements lay typically 10% from the measured ones, and within 25% four times in five, though small ones can be far off."}, "notes": ["The gradients are for atoms at rest. Vzz is the tensor's principal value of largest size. A coupling is the size of eQVzz/h, for the isotope's tabulated quadrupole moment Q (Stone, IAEA, INDC(NDS)-0833, 2021). A site's number counts its element's sites in the structure's order.", "Spin–orbit coupling is left out, which can move the gradients at and beside Th. In our tests it moved some heavy elements' by next to nothing, and Bi's in Bi₂Se₃ by over half.", "We haven't compared a gradient at Th with measurement, so the known error doesn't cover it.", "The remaining notes are on the crystal's structure and ground state.", "The gap in r²SCAN+rVV10 is typically 20 to 30% too narrow, by our tests."], "structure": {"cell": {"a": 7.136, "b": 4.186, "c": 7.645, "beta": 108.24}, "sites": [["K", "1a", 0, 0, 0], ["K", "1e", 0.5, 0.5, 0], ["Ca", "1f", 0, 0.5, 0.5], ["Th", "1g", 0.5, 0, 0.5], ["S", "2m", 0.2451, 0, 0.7065], ["S", "2n", 0.2703, 0.5, 0.2907]], "relaxed_in": "r²SCAN+rVV10", "starting_structure": "a calculated one from the Alexandria database"}, "values": {"sites": {"K1": {"Vzz_1e21_V_per_m2": -1.37, "asymmetry": 0.25, "Vzz_axis": "at 53° to its shortest bond (to S)", "isotope": "39K", "quadrupole_coupling_size_MHz": 2.0, "highest_NQR_line_MHz": 1.01}, "K2": {"Vzz_1e21_V_per_m2": -1.65, "asymmetry": 0.36, "Vzz_axis": "at 48° to its shortest bond (to S)", "isotope": "39K", "quadrupole_coupling_size_MHz": 2.4, "highest_NQR_line_MHz": 1.23}, "Ca": {"Vzz_1e21_V_per_m2": 1.1, "asymmetry": 0.2, "isotope": "43Ca", "quadrupole_coupling_size_MHz": 1.08, "highest_NQR_line_MHz": 0.231}, "Th": {"Vzz_1e21_V_per_m2": 19.1, "asymmetry": 0.78, "isotope": "229Th", "quadrupole_coupling_size_MHz": 1437, "highest_NQR_line_MHz": 394}, "S1": {"Vzz_1e21_V_per_m2": -1.06, "asymmetry": 0.41, "isotope": "33S", "quadrupole_coupling_size_MHz": 1.78, "highest_NQR_line_MHz": 0.915}, "S2": {"Vzz_1e21_V_per_m2": -0.63, "asymmetry": 0.21, "isotope": "33S", "quadrupole_coupling_size_MHz": 1.06, "highest_NQR_line_MHz": 0.534}}}, "ground_state": {"method": "r²SCAN+rVV10", "program": "dft", "energy_above_hull_meV_per_atom": 10, "magnetic_order": "none"}, "run_times": {"this_property": ["r²SCAN+rVV10 single point with electric field gradients (8 atoms, 180 k-points): 26 s on 4 vCPUs (Intel Xeon)."]}}